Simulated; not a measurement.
{"formula": "TlCeAuSe3", "space_group": "Cmcm", "property": "electric field gradients and quadrupole couplings", "method": {"name": "r²SCAN+rVV10", "program": "dft", "known_error": "These runs use's own PAW data, which differ from the ground state's."}, "notes": ["The gradients are for atoms at rest. Vzz is the tensor's principal value of largest size. A coupling is the size of eQVzz/h, for the isotope's tabulated quadrupole moment Q (Stone, IAEA, INDC(NDS)-0833, 2021). A site's number counts its element's sites in the structure's order.", "Spin–orbit coupling is left out, which can move the gradients at and beside Tl, Ce and Au. In our tests it moved some heavy elements' by next to nothing, and Bi's in Bi₂Se₃ by over half.", "We haven't compared a gradient at Tl with measurement, so the known error doesn't cover it.", "The remaining notes are on the crystal's structure and ground state.", "r²SCAN leaves the 4f electron of trivalent Ce at the Fermi level, which can make an insulator a metal. A partly filled 4f shell has several states in r²SCAN, and a calculation can end in one that is up to 0.1 eV per atom above the lowest.", "Without spin–orbit coupling, a narrow gap in r²SCAN+rVV10 of a compound of Sb, Te, Hg or Tl can be too wide as well as too narrow.", "With spin–orbit coupling a gap in r²SCAN+rVV10 is usually too narrow, so it needn't be nearer the real one than the gap without."], "caution": "Some of these results are doubtful; see the notes after them.", "values": {"sites": {"Tl": {"Vzz_1e21_V_per_m2": -3.7, "asymmetry": 0.96}, "Ce": {"Vzz_1e21_V_per_m2": null}, "Au": {"Vzz_1e21_V_per_m2": -11.4, "asymmetry": 0.16, "Vzz_axis": "along c", "isotope": "197Au", "quadrupole_coupling_size_MHz": 151, "highest_NQR_line_MHz": 75.8}, "Se1": {"Vzz_1e21_V_per_m2": -16.3, "asymmetry": 0.46}, "Se2": {"Vzz_1e21_V_per_m2": 19.7, "asymmetry": 0.06}}}, "structure": {"cell": {"a": 4.181, "b": 14.143, "c": 10.77}, "sites": [["Tl", "4c", 0, 0.2478, 0.25], ["Ce", "4a", 0, 0, 0], ["Au", "4c", 0, 0.5466, 0.25], ["Se", "4c", 0, 0.9278, 0.25], ["Se", "8f", 0, 0.3638, 0.5436]], "relaxed_in": "r²SCAN+rVV10", "starting_structure": "a calculated one from the Alexandria database"}, "ground_state": {"method": "r²SCAN+rVV10", "program": "dft", "energy_above_hull_meV_per_atom": 23, "magnetic_order": "none"}, "notes_on_the_results": {"notes": ["In 10²¹ V/m², Vzz comes out as +7.23 (asymmetry 0.01) at Ce. That isn't given as a value, since the f shell may be partly filled, and this calculation can't be relied on for which of its orbitals are filled.", "By Löwdin's projections in the DFT code, Au's d orbitals hold 9.66 electrons, and dxy + dx²−y² − (dxz + dyz)/2 − dz² is +0.07, with z along the axis of Vzz. These counts move charge from anions to cations, so they compare only between sites with like neighbours, and to about 0.03 electron. A positive imbalance makes Vzz more positive, but uneven p orbitals, which aren't counted, often outweigh it.", "The gradient at Au is less sure than the known error says. Those of linear gold(I) were 11 to 38% too small, and those of square-planar gold(III) up to 1.9 mm/s off, most of all where the measured one is near zero.", "Where the asymmetry is near 1, Vzz's sign and axis say little.", "The remaining notes are on the crystal's structure and ground state.", "Its Ce comes out tetravalent, with no moment, which is doubtful in a compound without N, O, F or Cl: in our tests Ce was trivalent in all 30 such compounds that had a gap and a measured structure, though most of their formulas ask for that. So the real crystal, if it exists, may have moments on Ce, and then a narrower gap or none, whatever the method's usual error."]}, "run_times": {"this_property": ["r²SCAN+rVV10 single point with electric field gradients (12 atoms, 144 k-points): 61 s on 4 vCPUs (Intel Xeon).", "r²SCAN+rVV10 single point (12 atoms, 144 k-points): 2.5 min on 4 vCPUs (Intel Xeon).", "Together these used 14 vCPU-minutes."]}}